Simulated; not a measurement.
{"formula": "Ga4SnO7", "space_group": "Pmn2_1", "property": "point defect", "of": {"defect": "Ga on Sn's site"}, "method": {"name": "HSE06 supercell at one k-point, with the atoms held where r²SCAN left them after a search in PBEsol, and corrected for its size", "program": "VASP 6.6.1, with our DFT code for the band gap and the permittivities, and pydefect 0.10.1 for the correction"}, "notes": ["Charges from +1 to −1 were calculated, in a supercell of 96 atoms whose images lie 10.7 Å apart. There, at one mean-value k-point, away from Γ, VASP relaxed nine defect structures with PBEsol, and then, with r²SCAN, the best at each charge that the defect held. A relaxation stops, often at its first step in the second functional, once it is predicted to gain under 4 meV more in the first or 8 meV in the second, and that gain is counted. One that runs out of steps may have up to 50 meV left. The size correction (after Kumagai and Oba) uses a static permittivity of 6.7 to 10.3 by axis.", "VASP then ran HSE06 on three of the defect's structures and on the perfect cell, with the atoms held. Those are the states that were stable in r²SCAN or might become so, and the hybrid hasn't tested any other charge. The valence-band top is the perfect cell's highest level, moved by r²SCAN's step from its k-point to the true top, and the gap of 3.9 eV is HSE06's by our DFT code. These values leave out spin–orbit coupling, which hardly changes the ground state's gap.", "The remaining notes are on the crystal's structure and ground state.", "The gap in r²SCAN is typically 20 to 30% too narrow, by our tests."], "caution": "Some of these results are doubtful; see the notes after them.", "structure": {"cell": {"a": 12.953, "b": 5.329, "c": 5.065}, "sites": [["Ga", "4b", 0.1195, 0.1704, 0], ["Ga", "4b", 0.2441, 0.681, 0.0185], ["Sn", "2a", 0, 0.6689, 0.3467], ["O", "2a", 0, 0.329, 0.1061], ["O", "4b", 0.1188, 0.8344, 0.0965], ["O", "4b", 0.1425, 0.1784, 0.651], ["O", "4b", 0.2253, 0.3591, 0.1608]], "relaxed_in": "r²SCAN", "starting_structure": "a calculated one from the Alexandria database"}, "values": {"host_band_gap_eV": 3.9, "stable_charges": [1, 0, -1], "transition_levels": [{"charges": "+1/0", "above_valence_band_eV": 2.24, "below_conduction_band_eV": 1.66}, {"charges": "0/-1", "above_valence_band_eV": 2.56, "below_conduction_band_eV": 1.35}]}, "ground_state": {"method": "r²SCAN", "program": "our DFT code", "energy_above_hull_meV_per_atom": 95, "magnetic_order": "none"}, "notes_on_the_results": {"notes": ["As the Fermi level rises through the gap, the defect's charge goes from +1 to 0, then −1. (+1/0) lies 2.24 eV above the valence-band top and 1.66 eV below the conduction-band bottom. (0/−1) lies 2.56 eV above the valence-band top and 1.35 eV below the conduction-band bottom.", "Counting from the valence-band top, the study from r²SCAN's energies, in the same gap, has (+1/0) at 2.12 eV; (0/−1) at 2.51 eV.", "At a charge of −1, it has 3 O at 2.18 Å, where Sn had 3 O at 2.18 Å. At a charge of 0, with one unpaired electron and 61% of the atoms' spin on one Ga, it has 3 O at 1.94 Å, where Sn had 3 O at 2.18 Å, and lies 0.5 Å off the site. At a charge of +1, it has 3 O at 1.86 Å, where Sn had 3 O at 2.18 Å, and lies 2.3 Å off the site.", "At a charge of +1 it has moved so far that it is really an interstitial beside a vacancy. Only the nearest neighbours are listed, so longer bonds may be left out.", "HSE06 often makes so wide a gap too narrow, by a few tenths of an eV or, in the widest, by over 2 eV, so levels may lie further from one edge or both than is given, and one just inside the true gap may be missed."], "on_the_method": {"known_error": "This sort of defect wasn't checked systematically, but donors' levels deeper than 0.1 eV were 0.3 eV from measured ones on average, and anion vacancies' 0.5 eV."}}, "run_times": {"this_property": ["Our DFT code, r²SCAN single point (24 atoms, 36 k-points): 19 s on 4 vCPUs (AMD EPYC).", "Our DFT code, HSE06 single point with band energies (24 atoms, 18 k-points, bands at 1 k-point): 94 s on 16 vCPUs (AMD EPYC).", "Our DFT code, r²SCAN single point with band energies (24 atoms, 64 k-points, bands at 4 k-points): 26 s on 4 vCPUs (AMD EPYC).", "Our DFT code, r²SCAN DFPT Γ-point phonons, permittivity and Born charges with their ground state (24 atoms, 36 k-points, further k-points of its own for the field's response): 2.2 min on 16 vCPUs (AMD EPYC).", "pydefect, finite-size charge corrections, 10 runs: 2 to 3 s each on 4 vCPUs, summing to 21 s.", "Its runs, timed or not, include those on the perfect crystal, and the semilocal search for the defect's structures."]}}